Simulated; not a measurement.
{"formula": "Sc2Al", "space_group": "P6_3/mmc", "property": "relaxed structure and ground state", "method": {"name": "r²SCAN", "program": "ABINIT 10.8.3", "in_general": "The crystal is relaxed with density functional theory in ABINIT, a plane-wave PAW code, using r²SCAN, a meta-GGA functional, with spin. DFT starts from a learned potential's guess (PET-MAD or PET-OMat) where that lies near the starting structure, and from the starting structure too where the guess goes far. A few collinear magnetic orders are tried wherever a moment survives, and the relaxation keeps the starting symmetry unless such an order lowers it. All this is at 0 K, for perfectly ordered crystals, without zero-point energy, spin–orbit coupling, a Hubbard U or long-range dispersion forces. ABINIT's PAW files are the JTH set, which was made with PBE."}, "structure": {"cell": {"a": 4.891, "c": 6.169}, "sites": [["Sc", "2a", 0, 0, 0], ["Sc", "2c", "1/3", "2/3", 0.25], ["Al", "2d", "1/3", "2/3", 0.75]], "relaxed_in": "r²SCAN", "starting_structure": "a calculated one from the Materials Project", "before_relaxation": {"space_group": "P6_3/mmc", "cell": {"a": 4.893, "c": 6.161}, "sites": [["Sc", "2a", 0, 0, 0], ["Sc", "2c", "1/3", "2/3", 0.25], ["Al", "2d", "1/3", "2/3", 0.75]]}}, "values": {"volume_Å3_per_atom": 21.3, "density_g_per_cm3": 3.04, "formation_energy_eV_per_atom": -0.383, "band_gap_eV": 0.0, "magnetic_order": "ferromagnetic", "net_spin_moment_μB_per_formula_unit": 0.76, "largest_atomic_spin_moment_μB": 0.31}, "notes_on_the_results": {"notes": ["Relaxed Sc₂Al: space group P6_3/mmc, 6 atoms in the primitive cell, 21.30 Å³ per atom, 3.04 g/cm³", "Neighbours: Sc1 has 8 Sc (2 at 3.08 and 6 at 3.22 Å) and 6 Al at 3.22 Å. Sc2 has 5 Al (3 at 2.82 and 2 at 3.08 Å) and 6 Sc at 3.22 Å. Al has 11 Sc (3 at 2.82, 2 at 3.08 and 6 at 3.22 Å).", "Formation energy: −0.383 eV per atom, from hcp Sc (space group P6_3/mmc, ferromagnetic in r²SCAN, unlike the real metal; the moments lower it by about 40 meV per atom) and fcc Al (space group Fm-3m).", "Magnetism: ferromagnetic, with a net moment of 0.76 μB per formula unit (μ₀M = 0.138 T). The moments within atomic spheres, whose radii are about 0.4 of each atom's shortest bond and so grow with it, are Sc1 0.31, Sc2 0.18, Al −0.04 μB. DFT often gives a metal weak moments that the real one lacks, so these may not be real.", "This is the lowest state found from nine collinear starts. On the structure relaxed from parallel spins, rougher runs with fewer k-points give the states these energies in meV per Sc, by the share of Sc1–Sc1 pairs that are opposed: parallel, 0; 1/3 at 4.89 Å (0.3 μB on only half of the Sc), +3.4; no moments, +7.0; 2/3 at 4.89 Å (0.2 μB on only half of the Sc), +7.9. With the full k-points, and relaxed only where that promised a gain, the best other state of short period lies 5.0 meV per Sc higher. An order that turns over less often, as with two layers up and two down, or unevenly, as with one spin in four, lies closer to parallel spins, at +3.4 meV per Sc in the rougher runs, but isn't counted as the best other state.", "Band gap (r²SCAN): none, so it is a metal. The density of states at the Fermi level, averaged over about 0.1 eV, is 0.90 per eV per atom. Its spin polarisation is 52%, in favour of the majority spin."]}, "run_times": {"this_calculation": ["ABINIT, r²SCAN single point, 28 runs: from 38 s (6 atoms, 240 k-points, light settings) to 75 min (24 atoms, 112 k-points, spin-polarised) on 16 vCPUs, summing to 5.1 h.", "The learned potential PET-OMat, finite-difference Hessian to precondition DFT's relaxation, 4 runs: from 8 s (12 atoms) to 10 s (6 atoms) on 4 vCPUs, summing to 37 s.", "ABINIT, r²SCAN relaxation, 4 runs (3 steps): from 99 s (6 atoms, 180 k-points) to 59 min (12 atoms, 224 k-points, spin-polarised) on 16 vCPUs (AMD EPYC), summing to 71 min.", "ABINIT, r²SCAN single point with band energies (6 atoms, 448 k-points, bands at 104 k-points, spin-polarised): 5.1 min on 16 vCPUs (AMD EPYC).", "Together these used 103 vCPU-hours."]}}